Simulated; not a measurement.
{"material": "amorphous Si₃₉La₃₁Zr₃₀ oxide", "family": "amorphous high-κ oxides", "design": {"base": "Zr", "second": "La", "second_percent": 31, "third": "Si", "third_percent": 39, "fourth": null, "fourth_percent": 0, "nitrogen": 0}, "nominal_atomic_percent": {"La": 10.9, "O": 64.85, "Si": 13.71, "Zr": 10.54}, "method": "One cell of this glass, which learned potentials quenched from the melt and DFT then relaxed. One cell's values scatter about the glass's. Springs kept the hot anions from pairing. So fast a quench leaves more disorder than a real glass has, and the composition may really crystallise or unmix. VASP then calculated the cells in r²SCAN+rVV10 at one k-point, without spin. A cell counts as relaxed if no force is over 0.15 eV/Å. A learned potential proposes how the ions follow a strain or a field, and directions in which it slides are pinned. That can leave one cell's modulus a fifth too high. The moduli are Voigt's averages, an upper bound. Neighbours are counted within 1.32 times the cation's usual distance to its three nearest anions, and their means are over the cations. The mean bond length averages each kind of bond's median. The formation energy is from the elements' crystals and molecules, whose runs had their own cutoff and k-meshes, with no correction. The electrons' responses are plain r²SCAN's. The spectrum is of independent electrons on a finer mesh, with the empty bands raised by HSE06's shift. Tauc's line is fitted where α is 30,000 to 200,000 per cm, and no gap is given where it ends well below the cells' lowest transitions. The index is at 633 nm, from ε∞ in a finite field, with that spectrum's dispersion.", "check_against_measurements": {"summary": "Against measurements on dense films and bulk glasses of oxides and oxynitrides, this method's mean error, and its root-mean-square error in a change, were: density 1% low and 5% (45 cases); Young's modulus 18% low and 21% (29 cases); index 1% high and 3% (34 cases); dielectric constant κ 3% low and 37% (76 cases); Tauc gap 13% low and 23% (31 cases, and 1 with no value). Over amorphous materials of all sorts, they were 1% high and 2% for 50 bond lengths, and 1% high and 13% for 53 coordination numbers. No formation energy or thermal conductivity was compared.", "properties": {"density": {"bar": "met", "least_change_taken_as_resolved": "12%"}, "Young's modulus": {"bar": "missed, with an error in a change of 21% (23% among films), against a bar of 11% and 64% for predicting no change", "least_change_taken_as_resolved": "26%"}, "refractive index": {"bar": "missed, with an error in a change of 4.1% among films, against a bar of 3.5% and 19% for predicting no change", "least_change_taken_as_resolved": "7%"}, "dielectric constant κ": {"bar": "missed, with an error in a change of 37% (45% among films), against a bar of 15% and 90% for predicting no change", "least_change_taken_as_resolved": "57%"}, "Tauc gap": {"bar": "missed, with an error in a change of 23%, against a bar of 9% and 39% for predicting no change", "least_change_taken_as_resolved": "26%"}, "mean bond length": {"bar": "missed, with an error in a change of 2.7% among films, against a bar of 2% and 22% for predicting no change", "least_change_taken_as_resolved": "4%"}, "mean coordination number": {"bar": "missed, with an error in a change of 13% (15% among films), against a bar of 10% and 69% for predicting no change", "least_change_taken_as_resolved": "17%"}}}, "known_limit": "In the comparison with measurements, five of nine films with much La or Zr had a calculated κ of 1.6 to 1.8 times the measured one, though two of LaLuO₃ had a third too little. So a rise in κ that comes from adding either may not be real.", "atoms_in_the_cell": {"La": 10, "O": 65, "Si": 14, "Zr": 11}, "density_g_per_cm3": 4.66, "youngs_modulus_gpa": 89.764, "mean_coordination": 5.714, "mean_bond_length_angstrom": 2.144, "formation_energy_ev_per_atom": -3.44, "bulk_modulus_gpa": 68.902, "shear_modulus_gpa": 34.986, "failures": [], "structure_from_the_learned_potential": {"cubic_cell_side_angstrom": 11.109, "positions_angstrom": {"La": [[6.1, 1.527, 9.229], [5.903, 7.162, 5.916], [8.43, 4.522, 7.132], [7.998, 4.934, 3.373], [3.363, 9.38, 9.049], [8.9, 10.972, 1.247], [3.368, 4.733, 0.578], [9.494, 3.49, 10.603], [8.8, 9.094, 4.694], [10.778, 1.122, 4.625]], "O": [[6.198, 3.344, 2.544], [4.41, 11.026, 5.506], [1.85, 9.858, 7.502], [1.101, 5.154, 4.486], [6.429, 10.917, 7.639], [3.383, 6.953, 1.168], [3.825, 6.137, 8.211], [3.949, 0.918, 8.354], [4.68, 8.961, 7.086], [8.717, 7.519, 9.808], [9.67, 5.429, 5.352], [5.133, 10.63, 10.373], [6.148, 0.637, 1.696], [7.34, 6.186, 1.263], [4.942, 2.379, 0.353], [6.372, 8.442, 9.219], [1.836, 1.163, 6.303], [7.575, 2.257, 0.336], [5.413, 5.943, 3.366], [7.387, 9.592, 2.76], [1.844, 7.021, 6.888], [1.094, 4.567, 1.963], [3.862, 2.709, 5.452], [8.547, 3.024, 5.002], [9.653, 4.066, 1.797], [6.305, 1.394, 4.467], [1.446, 8.562, 2.175], [6.132, 8.419, 0.551], [1.583, 10.745, 3.878], [8.719, 1.073, 3.335], [9.399, 11.001, 8.276], [1.796, 4.511, 10.03], [8.045, 2.252, 8.022], [2.049, 4.405, 7.365], [6.381, 5.806, 7.888], [10.647, 1.475, 10.987], [1.698, 8.05, 10.597], [7.533, 7.246, 4.052], [10.095, 9.175, 0.4], [10.995, 7.651, 5.024], [8.126, 8.173, 6.847], [1.417, 2.344, 8.571], [1.426, 2.537, 3.836], [3.266, 9.681, 0.648], [4.782, 3.6, 8.296], [10.83, 10.297, 6.138], [7.666, 10.351, 10.331], [4.857, 8.87, 3.282], [2.369, 1.526, 0.289], [10.373, 6.245, 2.971], [10.571, 8.485, 8.447], [7.962, 4.814, 9.68], [5.229, 5.411, 10.236], [10.387, 1.793, 6.947], [10.638, 4.31, 8.548], [1.205, 10.941, 9.766], [3.282, 4.149, 3.027], [6.493, 9.681, 5.319], [0.78, 11.006, 1.4], [10.654, 5.964, 0.299], [3.933, 0.562, 2.841], [6.569, 4.724, 5.406], [10.377, 10.006, 3.155], [8.43, 0.587, 5.827], [3.852, 5.55, 5.695]], "Si": [[10.731, 5.256, 1.726], [1.726, 4.07, 3.42], [8.943, 1.114, 7.305], [5.091, 5.177, 8.63], [10.871, 6.114, 4.551], [5.493, 10.242, 6.504], [2.851, 5.798, 6.935], [2.495, 8.26, 0.934], [0.807, 9.977, 2.655], [6.291, 2.262, 1.335], [0.961, 0.729, 0.006], [1.082, 3.965, 8.706], [7.859, 1.631, 4.608], [6.311, 9.481, 10.48]], "Zr": [[3.213, 2.41, 7.398], [2.99, 1.009, 4.58], [8.386, 9.089, 8.521], [0.605, 0.397, 7.854], [6.207, 7.652, 2.482], [4.938, 4.252, 4.348], [10.729, 7.798, 10.447], [0.531, 8.545, 6.762], [5.765, 10.633, 3.542], [7.1, 6.44, 10.432], [3.984, 0.477, 0.859]]}}, "structure_relaxed_by_dft": {"cubic_cell_side_angstrom": 11.088, "positions_angstrom": {"La": [[6.078, 1.527, 9.209], [5.883, 7.142, 5.883], [8.428, 4.521, 7.118], [8.0, 4.94, 3.374], [3.355, 9.286, 9.038], [8.87, 10.953, 1.239], [3.371, 4.702, 0.569], [9.463, 3.48, 10.58], [8.779, 9.074, 4.667], [10.748, 1.139, 4.626]], "O": [[6.212, 3.336, 2.543], [4.41, 11.014, 5.508], [1.855, 9.837, 7.486], [1.13, 5.163, 4.476], [6.439, 10.882, 7.639], [3.417, 6.936, 1.193], [3.812, 6.151, 8.178], [3.951, 0.92, 8.329], [4.673, 8.936, 7.069], [8.703, 7.513, 9.79], [9.678, 5.434, 5.348], [5.098, 10.606, 10.342], [6.123, 0.636, 1.685], [7.32, 6.175, 1.274], [4.927, 2.397, 0.358], [6.345, 8.411, 9.202], [1.831, 1.158, 6.298], [7.567, 2.236, 0.328], [5.413, 5.922, 3.379], [7.356, 9.57, 2.74], [1.819, 7.002, 6.856], [1.11, 4.557, 1.951], [3.852, 2.704, 5.444], [8.548, 3.017, 4.993], [9.646, 4.029, 1.801], [6.272, 1.416, 4.465], [1.451, 8.533, 2.198], [6.104, 8.411, 0.553], [1.569, 10.719, 3.898], [8.683, 1.058, 3.331], [9.391, 10.988, 8.275], [1.801, 4.514, 10.003], [8.026, 2.257, 8.019], [2.037, 4.398, 7.342], [6.37, 5.802, 7.858], [10.616, 1.459, 10.971], [1.707, 8.012, 10.6], [7.519, 7.23, 4.04], [10.085, 9.16, 0.405], [10.985, 7.665, 4.979], [8.106, 8.156, 6.831], [1.402, 2.338, 8.564], [1.424, 2.535, 3.826], [3.272, 9.652, 0.66], [4.767, 3.606, 8.291], [10.795, 10.287, 6.127], [7.64, 10.333, 10.305], [4.834, 8.851, 3.3], [2.358, 1.557, 0.278], [10.362, 6.224, 2.955], [10.556, 8.486, 8.432], [7.923, 4.807, 9.668], [5.203, 5.446, 10.212], [10.372, 1.799, 6.937], [10.608, 4.318, 8.527], [1.213, 10.906, 9.758], [3.303, 4.128, 3.018], [6.485, 9.672, 5.306], [0.826, 10.982, 1.403], [10.624, 5.936, 0.283], [3.914, 0.553, 2.837], [6.578, 4.702, 5.407], [10.351, 10.007, 3.137], [8.402, 0.59, 5.825], [3.85, 5.523, 5.675]], "Si": [[10.719, 5.229, 1.712], [1.742, 4.066, 3.411], [8.928, 1.119, 7.299], [5.077, 5.187, 8.606], [10.873, 6.119, 4.533], [5.487, 10.223, 6.499], [2.839, 5.788, 6.903], [2.506, 8.231, 0.96], [0.809, 9.956, 2.66], [6.28, 2.26, 1.329], [0.961, 0.727, 0.008], [1.076, 3.965, 8.686], [7.833, 1.632, 4.604], [6.281, 9.466, 10.455]], "Zr": [[3.201, 2.416, 7.39], [2.979, 1.001, 4.577], [8.37, 9.084, 8.5], [0.613, 0.391, 7.849], [6.178, 7.631, 2.473], [4.956, 4.206, 4.346], [10.714, 7.781, 10.423], [0.525, 8.54, 6.737], [5.743, 10.612, 3.533], [7.085, 6.446, 10.421], [3.954, 0.48, 0.85]]}}, "run_times": ["melt and quench on the learned potential PET-MAD-S 1.6 (with VASP's single points, to correct its pressure), 6 runs (97 to 102 atoms): 5,049 to 6,894 s each on 4 vCPUs (AMD EPYC, Intel Xeon).", "r²SCAN+rVV10 relaxation in VASP, 6 runs (97 to 102 atoms): 320 to 1,469 s each on 16 vCPUs (AMD EPYC, Intel Xeon).", "r²SCAN response to a field in VASP, 4 runs (97 to 102 atoms): 1,616 to 4,037 s each on 16 vCPUs (AMD EPYC, Intel Xeon).", "r²SCAN+rVV10 force constants in VASP, 4 runs (97 to 102 atoms): 636 to 1,105 s each on 16 vCPUs (AMD EPYC, Intel Xeon).", "r²SCAN+rVV10 elastic constants in VASP, 6 runs (97 to 102 atoms): 1,163 to 1,985 s each on 16 vCPUs (AMD EPYC, Intel Xeon).", "HSE06 levels in VASP, 4 runs (97 to 102 atoms): 205 to 493 s each on 16 vCPUs (AMD EPYC, Intel Xeon).", "r²SCAN optical spectrum in VASP, 4 runs (97 to 102 atoms): 946 to 1,634 s each on 16 vCPUs (AMD EPYC, Intel Xeon).", "r²SCAN response to a field in VASP (again, by damped steps, as the Born charges had missed their sum rule), 2 runs (97 to 102 atoms): 2,714 to 3,364 s each on 16 vCPUs (AMD EPYC)."]}